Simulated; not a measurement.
{"fragment": "H", "formula": "H", "covered_by": "H*, 14 in the cell, or 8.5 a nm²", "face": "NiAl(110)", "about": "Part of a network of reactions for the thermal atomic layer deposition of NiAl on itself. The slab was cut from the crystal at rev-vdW-DF2's lattice (a = 2.881 Å), and is 6.2 Å thick, with its lowest 50% of atoms held and Al and Ni outermost. In rev-vdW-DF2 it had the lowest surface energy of 8 endings of 5 low-index faces that aren't polar, each in its smallest cell, at chemical potentials midway between those of the film's equilibria with its two neighbouring solids. In rev-vdW-DF2's tests of this slab with Cl, CO and an adatom, a finer k-mesh than the energies' moved an energy of adsorption by up to 0.02 eV (1.2%), a wider cell (where the site was the same) by 0.01 eV (1.1%), and more held layers by 0.04 eV (2.9%), where the percentages are of those energies' mean size.", "method": "Plane-wave PAW DFT in our DFT code. rev-vdW-DF2 made the structures and vibrations, from starts that learned potentials proposed, and r²SCAN+rVV10, optB88-vdW and RPBE are single points on those structures. optB88-vdW is close kin to rev-vdW-DF2, so their agreement shows little. RPBE has no dispersion, so it binds large fragments too weakly, to the slab and to each other. A star marks what is adsorbed. Energies are electronic, with no zero-point energy unless they say so. PET-MAD ran with D3 dispersion. The slab is Al56Ni56, with its lowest 56 atoms held, in a cell of 1.64 nm² by 20 Å, with a dipole correction. Its k-mesh is 2×2 shifted for structures and 3×3 for energies, which are extrapolated from a Gaussian smearing of 0.2 eV. Each energy had a search for lower electronic states. rev-vdW-DF2's also tested for a magnet, and the other methods have spin only where it found one. In a bond or a structure the slab's atoms are marked (s) and the layer's (l), and z is from the slab's highest atom under the layer alone. Atoms count as bonded within 1.22 times the sum of their covalent radii plus 0.1 Å, and hollows of different stacking aren't told apart. Wavenumbers are with the slab held still, so by the reduced mass the stretch of a bond to one of its atoms is too low, by up to about half where that atom is much the lighter. The layer is held still too, so the stretch of a heavy atom's bond to one of its light atoms can be several times too low. The layer's copies are spectators, and whatever the equation names is added to them. Every structure has that same count, which stay whole on the slab but are arranged anew, and its energy is taken against the layer alone, as its own search arranged it, which needn't be the lowest way. What is added can squeeze the spectators into the rest of a small cell, which can cost more than on a wide face at this coverage. Only a metal atom that is added, bare or in a complex, may bond to spectators, and not if one of its ligands is their like. Any other bond to one counts as another species, and so as another step. Whether such a layer would form, or last at a process's temperature, isn't tested here.", "the_layer_alone_in_rev-vdW-DF2": {"copies_by_their_bonds": {"H to 1 Al and 2 Ni": 14}}, "known_errors": ["Against 9 binding energies of H, O and small molecules on Ru, Rh and Ir, derived from measurements, the mean absolute error was 0.33 eV (29% of the mean size) in rev-vdW-DF2, 0.49 (43%) in r²SCAN+rVV10, 0.33 (29%) in optB88-vdW and 0.29 (25%) in RPBE. In rev-vdW-DF2, all of them were too strong. RPBE's error is mostly that of NH₃ and two alkanes, which it binds too weakly or not at all. In rev-vdW-DF2, 7 differences between them of over 0.2 eV (0.61 on average) were 25% off, and 100% had the right sign. So rev-vdW-DF2 missed our pass mark (0.2 eV and 25%, with differences under 50% off and 85% right in sign). Trends between faces are barely tested. No measured case had a halogen, a precursor or a large ligand, or was on Mo or a compound.", "That check is of clean faces. Among spectators only two values were checked, water's binding among O on Ru and CO's barrier to burning among O on Rh (with 0.44 of a layer, against the measured 0.5), and the mean absolute error was 0.18 eV (20% of the mean size) in rev-vdW-DF2, 0.33 (37%) in r²SCAN+rVV10, 0.18 (21%) in optB88-vdW and 0.27 (30%) in RPBE. These are too few for a pass.", "A lower arrangement may exist. A fragment that is no step's reactant has seldom had such a start.", "Of 161 random states and tops on covered faces, a search twice as long from another seed found one lower by over 0.1 eV for 29 (18%), by 1.12 eV at most, and only a higher one for 25. It found one for 1 of the 2 that had none.", "In 14 random cases with no spin in the narrower cells, VASP's r²SCAN+rVV10 gave the saddles' heights over their two ends within 0.008 eV of this program's on average (1.0% of their mean size), and 0.04 eV at worst."], "search": "The learned potential PET-MAD relaxed 70 starts, and then 32 changes to the lowest. Some were set aside, as a spectator rose out of contact with the slab (3 starts). Another learned potential relaxed the lowest again. DFT relaxed 5 of the proposed structures.", "reaction": "0.5 H2(g) → H*", "its_energy_eV": {"covered": {"rev-vdW-DF2": -0.01, "r²SCAN+rVV10": -0.07, "optB88-vdW": -0.04, "RPBE": 0.15, "range": "0.22 eV, of values near zero (0.06 eV without RPBE)", "signs": "differ, but only by RPBE's"}, "clean": {"rev-vdW-DF2": -0.31, "r²SCAN+rVV10": -0.45, "optB88-vdW": -0.25, "RPBE": -0.18}}, "rise_from_the_clean_face_eV": {"rev-vdW-DF2": 0.29, "r²SCAN+rVV10": 0.38, "optB88-vdW": 0.21, "RPBE": 0.33, "range": "0.17 eV, 56% of their mean size (0.17 eV without RPBE)", "signs": "agree"}, "in_rev-vdW-DF2": {"bonded": "H to 1 Al and 1 Ni", "bonded_on_the_clean_face": "H to 1 Al and 2 Ni", "bonds_to_the_slab_Å": {"H1–Ni(s)": [1.62], "H1–Al(s)": [1.8]}, "bader_charge_e": -0.53, "work_function_eV": {"the_layer_alone": 4.46, "with_it": 4.5}, "wavenumbers_cm-1": "443 1019 1361", "to_the_nearest_spectators_Å": ["H1–H(l) 2.45", "H1–H(l) 2.72", "H1–H(l) 2.91"], "structure_Å": "H1 0.00 0.00 1.21; Al(s) 1.34 -0.26 0.04; Ni(s) -1.07 0.30 0.03; H(l) -2.44 -0.11 0.95; H(l) 0.49 2.67 1.21; H(l) 2.34 -1.71 0.89"}, "notes": ["Some of the clean face's values are from a cell of another width."], "run_times": ["a search for a fragment's layers with the learned potential PET-MAD (151 atoms): 2,914 s on 16 vCPUs (AMD EPYC).", "anneals by molecular dynamics, and relaxations with a learned potential, and not DFT (126 atoms): 68 s on one shared H100.", "relaxations with a learned potential, and not DFT, 2 runs (126 to 127 atoms): 1 s each on one shared H100.", "rev-vdW-DF2 relaxation of a slab in our DFT code, 10 runs (126 to 127 atoms): 67 to 345 s each on 16 vCPUs (AMD EPYC, AMD EPYC 9755, Intel Xeon).", "rev-vdW-DF2 single point on a slab in our DFT code, with a search for lower electronic states, 5 runs (126 to 127 atoms): 44 to 645 s each on 16 vCPUs (AMD EPYC, Intel Xeon).", "a search for a fragment's poses with the learned potential PET-MAD (113 atoms): 78 s on 16 vCPUs (Intel Xeon).", "a search for a fragment's poses among spectators with the learned potential PET-MAD (127 atoms): 299 s on 16 vCPUs (Intel Xeon).", "r²SCAN+rVV10 single point on a slab in our DFT code, with a search for lower electronic states, 2 runs (126 to 127 atoms): 279 to 473 s each on 16 vCPUs (Intel Xeon).", "optB88-vdW single point on a slab in our DFT code, with a search for lower electronic states, 2 runs (126 to 127 atoms): 151 to 197 s each on 16 vCPUs (Intel Xeon).", "RPBE single point on a slab in our DFT code, with a search for lower electronic states, 2 runs (126 to 127 atoms): 62 to 106 s each on 16 vCPUs (Intel Xeon).", "rev-vdW-DF2 force constants of an adsorbate by finite differences in our DFT code (127 atoms): 146 s on 16 vCPUs (AMD EPYC)."]}